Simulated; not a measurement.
{"formula": "K3Ba2PaS6", "space_group": "C2/m", "property": "relaxed structure and formation energy", "method": {"name": "r²SCAN+rVV10", "program": "dft", "known_error": "On compounds of Pa to Cm in our tests, with or without rVV10, it missed over 50 measured formation enthalpies by 0.07 to 0.08 eV per atom and 147 volumes by 2.2% on average. Its competing phases and elements may have used any of our builds. Put on one zero, their energies agreed within 0.13 meV per atom in nine of ten, but about one magnetic run in fifty ended in another state."}, "notes": ["A learned potential took the relaxation's first steps, and DFT finished it. No distortion of lower symmetry was looked for, except any that an order of spins or orbitals brings, so the crystal may be unstable against one.", "The values with spin–orbit coupling rest on a further run, with no atom moved. All the others leave it out. With Pa to Cm we haven't tested the coupling's effect on the formation energy against measurement, and it can differ much between functionals and between programs.", "The hull is built from a list of measured and predicted phases of these elements, in the same method. Most of those were relaxed by a learned potential and then loosely by DFT, which in a few left the potential's cell as it was.", "In our tests the cohesive energies of Th to Cm missed by up to 1 eV per atom.", "A label such as K1 counts that element's sites, in the structure's order.", "The formation energy is relative to bcc K, bcc Ba, tetragonal Pa and orthorhombic S₈.", "Our list of phases has no other structure of this formula, so none was compared.", "Few compounds of Pa have been made, so a missing competing phase is likelier than usual.", "Protactinium has no stable isotope, so this crystal is radioactive.", "The gap in r²SCAN+rVV10 is typically 20 to 30% too narrow, by our tests.", "With spin–orbit coupling a gap in r²SCAN+rVV10 is usually too narrow, so it needn't be nearer the real one than the gap without."], "values": {"formation_energy_eV_per_atom": -1.999, "energy_above_hull_meV_per_atom": 0, "cohesive_energy_eV_per_atom": 4.71, "band_gap_eV": 2.3, "gap_is_direct": true, "least_direct_gap_eV": 2.3, "density_g_per_cm3": 3.75, "volume_Å3_per_atom": 30.07, "magnetic_order": "none", "formation_energy_with_spin_orbit_eV_per_atom": -2.005, "band_gap_with_spin_orbit_eV": 2.18, "least_direct_gap_with_spin_orbit_eV": 2.18, "dimensions_of_bonding": 3, "is_polar": false, "nearest_neighbours_Å": {"Pa–S": 2.67, "Ba–S": 3.12, "K–S": 3.14}, "neighbours": {"K1": "6 S (4 at 3.14 and 2 at 3.57 Å) [KS₆ octahedron, uneven bonds, angles 75 to 105°]", "K2": "6 S (2 at 3.16, 2 at 3.18 and 2 at 3.49 Å) [KS₆ octahedron, uneven bonds, angles 74 to 98°]", "Ba": "6 S (2 at 3.12, 2 at 3.13 and 2 at 3.14 Å) [BaS₆ octahedron, angles 74 to 98°]", "Pa": "6 S (2 at 2.67 and 4 at 2.69 Å) [PaS₆ octahedron]", "S1": "1 Pa at 2.67 Å, 2 Ba at 3.12 Å and 3 K (2 at 3.18 and 1 at 3.57 Å)", "S2": "1 Pa at 2.69 Å, 2 Ba at 3.13 and 3.14 Å and 3 K (1 at 3.14, 1 at 3.16 and 1 at 3.49 Å)"}, "lowest_mixture_of_other_formulas": [{"formula": "K3PaS4", "space_group": "P2/c", "share_of_atoms": 0.667, "formation_energy_eV_per_atom": -1.751, "structure_is_by_analogy": true}, {"formula": "BaS", "space_group": "Fm-3m", "share_of_atoms": 0.333, "formation_energy_eV_per_atom": -2.448, "structure_is_from": "the Materials Project"}], "energy_above_that_mixture_meV_per_atom": -15}, "structure": {"cell": {"a": 7.627, "b": 13.18, "c": 7.63, "beta": 109.78}, "sites": [["K", "2a", 0, 0, 0], ["K", "4g", 0, 0.3304, 0], ["Ba", "4h", 0, 0.1663, 0.5], ["Pa", "2d", 0, 0.5, 0.5], ["S", "4i", 0.2839, 0, 0.7114], ["S", "8j", 0.2166, 0.3551, 0.7148]], "relaxed_in": "r²SCAN+rVV10", "before_relaxation": {"source": "a calculated one from the Alexandria database", "space_group": "C2/m", "cell": {"a": 7.696, "b": 13.328, "c": 7.782, "beta": 109.57}, "sites": [["K", "2a", 0, 0, 0], ["K", "4g", 0, 0.3349, 0], ["Ba", "4h", 0, 0.1669, 0.5], ["Pa", "2d", 0, 0.5, 0.5], ["S", "4i", 0.2828, 0, 0.7064], ["S", "8j", 0.2144, 0.3562, 0.7115]]}}, "notes_on_the_results": {"notes": ["Through its 6 S, Ba shares edges with 3 Ba and 3 Pa. Through its 6 S, Pa shares edges with 6 Ba. That count leaves out K.", "The relaxed crystal is itself among the listed phases, one from Alexandria.", "No moments survive from a start with parallel spins.", "The band gap is direct, at the zone-boundary point k = (0, 1, 0.5). The valence bands are as high at the zone-boundary point k = (0.5, 0.5, −0.5), to within 0.01 eV. Here k is in the reciprocal axes of the conventional cell."]}, "run_times": {"relaxation_and_ground_state": ["The learned potential PET-MAD, first guess at the structure, which DFT may not use (12 atoms): 8 s on 4 vCPUs (AMD EPYC).", "r²SCAN+rVV10 single point, 2 runs (12 atoms, 3×3×3 k-mesh): 8 s and 22 s (spin-polarised) on 4 vCPUs (Intel Xeon).", "r²SCAN+rVV10 single point (12 atoms, 96 k-points): 10 s on 16 vCPUs (Intel Xeon).", "r²SCAN+rVV10 relaxation (12 atoms, 3×3×3 k-mesh, 5 steps): 9 s on 16 vCPUs (Intel Xeon).", "r²SCAN+rVV10 single point with band energies (12 atoms, 3×3×3 k-mesh, bands at 72 k-points): 11 s on 16 vCPUs (Intel Xeon).", "r²SCAN+rVV10 single point with band energies (12 atoms, 3×3×3 k-mesh, bands at 24 k-points): 18 s on 4 vCPUs (Intel Xeon).", "r²SCAN+rVV10+SOC single point with band energies, 2 runs (12 atoms, 3×3×3 k-mesh): 8 s (bands at 10 k-points) and 11 s (with a search for the band edges over many further k-points) on 16 vCPUs (Intel Xeon).", "Together these used 17 vCPU-minutes."]}}